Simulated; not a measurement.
{"formula": "K3Nd2HoO6", "space_group": "C2/m", "property": "band gap", "method": {"name": "HSE06, without phonons or spin–orbit coupling", "program": "our DFT code", "known_error": "In our tests on crystals other than halides to which it gave 4 to 6 eV, HSE06 missed 14 measured band gaps by 0.4 eV on average, nearly always too narrow, and 28 edges of absorption by as much, either way."}, "notes": ["Real 4f levels can lie within the gap, and absorb light below it.", "Coordinates of k are in the reciprocal axes of the conventional cell.", "The remaining notes are on the crystal's structure and ground state.", "Nd and Ho are calculated as trivalent, with their 4f electrons held in the core, so those moments and levels are left out. Their PAW files are pslibrary's, regenerated with an added f projector that was set by agreement with VASP."], "structure": {"cell": {"a": 6.165, "b": 10.681, "c": 6.555, "beta": 108.25}, "sites": [["K", "2a", 0, 0, 0], ["K", "4g", 0, 0.3358, 0], ["Nd", "4h", 0, 0.1668, 0.5], ["Ho", "2d", 0, 0.5, 0.5], ["O", "4i", 0.2426, 0, 0.6899], ["O", "8j", 0.2237, 0.3397, 0.6905]], "relaxed_in": "r²SCAN", "starting_structure": "a calculated one from the Alexandria database"}, "values": {"band_gap_eV": 5.24, "gap_type": "indirect", "valence_top_at": "Γ", "conduction_bottom_at": "zone-boundary point k = (0, 1, 0)", "least_direct_gap_eV": 5.33, "least_direct_gap_at": "zone-boundary point k = (0.5, 0.5, −0.5)"}, "ground_state": {"method": "r²SCAN", "program": "our DFT code", "energy_above_hull_meV_per_atom": 7, "band_gap_eV": 4.21, "magnetic_order_without_4f_moments": "none"}, "run_times": {"this_property": ["Our DFT code, HSE06 single point with band energies (12 atoms, 3×3×3 k-mesh, bands at 7 k-points): 65 s on 16 vCPUs (Intel Xeon)."]}}